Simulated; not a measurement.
{"formula": "SrSe", "space_group": "Fm-3m", "property": "relaxed structure and ground state", "method": {"name": "r²SCANh", "program": "dft", "in_general": "The crystal is relaxed with density functional theory in a plane-wave PAW code, using r²SCANh, a hybrid of r²SCAN with a tenth of exact exchange, with spin. DFT starts from a learned potential's guess (PET-MAD or PET-OMat) where that lies near the starting structure, and from the starting structure too where the guess goes far. A few collinear magnetic orders are tried wherever a moment survives, and the relaxation keeps the starting symmetry unless such an order lowers it. All this is at 0 K, for perfectly ordered crystals, without zero-point energy, spin–orbit coupling, a Hubbard U or long-range dispersion forces. Here r²SCAN relaxes each crystal first and searches its magnetic orders. r²SCANh then relaxes it again on a coarser k-mesh, and its energy is corrected to the usual mesh by the change that r²SCAN shows between the two. That leaves an error of about 2 meV per atom in an insulator, and up to 20 in a metal. Where both functionals give a crystal no moments and a gap of over 0.15 eV, and r²SCAN shows that the coarser mesh displaces its structure, that is corrected in the same way."}, "values": {"volume_Å3_per_atom": 30.78, "density_g_per_cm3": 4.49, "formation_energy_eV_per_atom": -2.418, "band_gap_eV": 3.21, "least_direct_gap_eV": 3.82, "magnetic_order": "none"}, "structure": {"cell": {"a": 6.268}, "sites": [["Sr", "4a", 0, 0, 0], ["Se", "4b", 0.5, 0.5, 0.5]], "relaxed_in": "r²SCANh", "starting_structure": "a measured one from the Crystallography Open Database", "before_relaxation": {"space_group": "Fm-3m", "cell": {"a": 6.23}, "sites": [["Sr", "4a", 0, 0, 0], ["Se", "4b", 0.5, 0.5, 0.5]]}}, "measured": ["Measured at an unlisted temperature: a = 6.230 Å (Wyckoff, Crystal Structures, volume 1, 1963; COD 9008729). The relaxed volume is 1.8% larger."], "notes_on_the_results": {"notes": ["Relaxed SrSe: space group Fm-3m, 2 atoms in the primitive cell, 30.78 Å³ per atom, 4.49 g/cm³", "Neighbours: Sr has 6 Se at 3.13 Å [SrSe₆ octahedron]. Se has 6 Sr at 3.13 Å.", "Formation energy: −2.418 eV per atom, from fcc Sr (space group Fm-3m, ferromagnetic in the lowest state that our search found in r²SCANh, unlike the real metal; the moments lower it by about 15 meV per atom) and trigonal Se (space group P3_121).", "Magnetism: no moments.", "r²SCAN had relaxed the crystal to 30.89 Å³ per atom.", "Band gap (r²SCANh): 3.21 eV, indirect, from Γ to X. The least direct gap is 3.82 eV, at X. On this structure r²SCAN's gap is 2.66 eV, and its least direct gap is 3.24 eV."]}, "run_times": {"this_calculation": ["r²SCAN single point, 4 runs (2 atoms): from 1 s (9×9×9 k-mesh) to 3 s (5×5×5 k-mesh) on 4 vCPUs (Intel Xeon), summing to 9 s.", "r²SCAN relaxation (2 atoms, 5×5×5 k-mesh, 3 steps): 3 s on 4 vCPUs (Intel Xeon 6975P-C).", "r²SCANh relaxation (2 atoms, 5×5×5 k-mesh, 3 steps): 24 s on 16 vCPUs (Intel Xeon).", "r²SCAN single point with band energies, 2 runs (2 atoms, 5×5×5 k-mesh): 1 s (bands at 6 k-points) and 2 s (bands at 46 k-points) on 4 vCPUs (Intel Xeon).", "r²SCANh single point with band energies (2 atoms, 5×5×5 k-mesh, bands at 1 k-point): 3 s on 16 vCPUs (Intel Xeon).", "Together these used 8.2 vCPU-minutes."]}}